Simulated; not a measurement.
{"reaction": "Cu(dmap)2 → Cu(dmap) + dmap", "what": "Loss of dmap from bis(1-dimethylamino-2-propoxo)copper as a radical, in the gas", "ligands": {"dmap": "1-dimethylamino-2-propoxo"}, "about": "Each species is calculated as one uncharged molecule in vacuum, in its lowest form found, whatever its form in a real solid, liquid or vapour. Molecules are chosen to fill series, and some have never been made.", "series": ["Loss of dmap from M(dmap)2 as a radical, in the gas", "Loss of X from CuX2 as a radical, in the gas"], "method": {"program": "The DFT code, in Gaussian basis sets, with all electrons and scalar relativity (X2C).", "structures": "Shapes, conformers and spins were searched with the learned potential OrbMol-v2. The lowest few of each spin were then relaxed in PBE0-D3(BJ), which also gave the harmonic vibrations. That used x2c-TZVPPall on C and H, and the energies' basis on other atoms.", "energies": "Single points on those structures, each with a search for lower electronic states, in x2c-TZVPPall (quadruple zeta from K on) with added diffuse functions, and with no counterpoise correction. Open shells are unrestricted, and so is a singlet where that lowers it. Each species has the spin that is lowest in ωB97M-V, which is the main method. ωB97M(2) is a double hybrid. Its second-order term can fail badly for a partly filled d shell, above all in the first row.", "thermal_terms": "An ideal gas at 1 bar, of rigid rotors with PBE0-D3(BJ)'s unscaled harmonic vibrations. The entropy of modes under about 100 cm⁻¹ is damped by Grimme's formula. Only one conformer counts, so entropies and free energies of floppy molecules are rough. All the methods share these terms, and the spin–orbit shift.", "charges_and_bond_orders": "Intrinsic charges and spin populations come from the DFT code's own form of intrinsic atomic orbitals, and bond orders are Wiberg–Mayer indices in similar orbitals.", "spin_orbit_coupling": "Only degenerate radicals' first-order lowering is counted, from their PBE0 orbitals, or for a free atom from the DFT code's built-in PBE atom."}, "check_against_measurements": "This reaction counts as unchecked, as the check had too few cases like it. On 30 measured transition metals' bond enthalpies (nearly all to F, Cl or methyl, and none of them to Zr or Hf), ωB97M-V is off by a mean of 18 kJ/mol (4.8%), and passes the marks that were set beforehand.", "check_of_the_search": "Of 139 random reactions that were searched again, with 2.5 times the effort and other random starts, 0 of 263 species and 2 of 32 saddles came out over 4 kJ/mol lower. The largest fall in a barrier was 41 kJ/mol (13%). The reaction enthalpies moved by a mean of 0.1 kJ/mol (0.04%). That leaves out 1 whose repeat hadn't ended.", "products_less_reactants": {"enthalpy_at_298_K_kJ_per_mol": {"ωB97M-V": 357.7, "PBE0-D3(BJ)": 349.0, "r²SCAN-D4": 362.9, "ωB97M(2)": 349.1}, "agreement": "The 4 values agree on its sign. They span 14 kJ/mol, or 4% of ωB97M-V's.", "its_parts_kJ_per_mol": {"ωB97M-V electronic energy": 371.3, "spin–orbit shift": 0.0, "PBE0-D3(BJ) zero-point energy": -15.9, "heating to 298 K": 2.2}, "PBE0-D3(BJ)_entropy_at_298_K_J_per_mol_K": 225, "ωB97M-V_Gibbs_energy_at_1_bar_kJ_per_mol": {"298 K": 291, "500 K": 244, "700 K": 197}, "D3(BJ)_dispersion's_part_of_PBE0's_value_kJ_per_mol": 23.6}, "the_broken_bond_in_PBE0-D3(BJ)": {"ligand": "dmap", "binds": "by 2 of its 2 possible donor atoms", "distances_Å": {"Cu–O": 1.863, "Cu–N": 2.061}, "sum_of_those_bonds'_orders": 0.64, "ligand's_intrinsic_charge_e": -0.59, "ligand's_Bader_charge_e": -0.55, "electronic_energy_to_part_the_unrelaxed_fragments_kJ_per_mol": 418, "their_relaxation_afterwards_kJ_per_mol": {"the rest": -18, "the ligand": -36}}, "ceilings_on_the_rate": {"method": "A rough ceiling, as no path was searched: the equilibrium constant, times the rate at which the two products would rejoin if every collision of hard spheres 5 Å across did so, and at most kT/h. A barrier to rejoining, a change of spin or the need to line up makes the real rate lower, perhaps by powers of ten. It's the forward rate alone, in the high-pressure limit, so a small molecule at a reactor's pressure can be far slower, and a surface far faster. The rates aren't checked against measurements, and an error of 10 kJ/mol changes one 8-fold at 300 °C. The methods share their entropies, whose error can be tenfold too, and isn't in the spread.", "200 °C": {"log10_of_the_rate_per_s": {"ωB97M-V": -17.9, "PBE0-D3(BJ)": -17.0, "r²SCAN-D4": -18.5, "ωB97M(2)": -17.0}, "spread_across_methods_in_powers_of_ten": 1.5, "in_ωB97M-V": {"set_by": "the products' parting", "ΔH_kJ_per_mol": 357, "log10_of_the_prefactor_of_exp(−ΔH/RT)_per_s": 21.5}}, "300 °C": {"log10_of_the_rate_per_s": {"ωB97M-V": -11.0, "PBE0-D3(BJ)": -10.2, "r²SCAN-D4": -11.5, "ωB97M(2)": -10.2}, "spread_across_methods_in_powers_of_ten": 1.3, "in_ωB97M-V": {"set_by": "the products' parting", "ΔH_kJ_per_mol": 356, "log10_of_the_prefactor_of_exp(−ΔH/RT)_per_s": 21.4}}, "400 °C": {"log10_of_the_rate_per_s": {"ωB97M-V": -6.2, "PBE0-D3(BJ)": -5.5, "r²SCAN-D4": -6.6, "ωB97M(2)": -5.5}, "spread_across_methods_in_powers_of_ten": 1.1, "in_ωB97M-V": {"set_by": "the products' parting", "ΔH_kJ_per_mol": 355, "log10_of_the_prefactor_of_exp(−ΔH/RT)_per_s": 21.3}}}, "species": [{"species": "Cu(dmap)2", "name": "bis(1-dimethylamino-2-propoxo)copper", "formula": "C10H24CuN2O2", "spin": "doublet", "⟨S²⟩_in_ωB97M-V": 0.753, "starts_relaxed": {"by the learned potential": 32, "by DFT, until clearly higher": 1}, "in_PBE0-D3(BJ)": {"bonds_to_the_centre": [{"ligand": "dmap", "count": 2, "binds": "by 2 of its 2 possible donor atoms", "distances_Å": {"Cu–O": 1.863, "Cu–N": 2.061}, "sum_of_those_bonds'_orders": 0.64, "ligand's_intrinsic_charge_e": -0.59}], "angles_degrees": {"N–Cu–N": [179], "N–Cu–O": [87, 93], "O–Cu–O": [177]}, "centre's_charge_e": {"intrinsic": 1.18, "Bader": 1.1}, "centre's_intrinsic_spin_population": 0.64, "dipole_moment_D": 0.18, "highest_filled_level_eV": -5.54, "orbital_gap_eV": 4.61, "zero_point_energy_kJ_per_mol": 907.8, "entropy_at_298_K_J_per_mol_K": 567, "strongest_harmonic_infrared_bands_[cm⁻¹,km/mol]": [[969, 114], [1180, 213], [2880, 194], [3009, 298], [3113, 124]], "atoms_Å": "Cu 0.000 0.000 0.000; O 1.089 0.201 -1.498; C 2.439 0.094 -1.224; C 3.267 0.861 -2.239; C 2.713 0.617 0.184; N 1.729 0.058 1.119; C 2.037 -1.323 1.481; C 1.585 0.864 2.326; H 2.770 -0.963 -1.265; H 3.070 0.477 -3.240; H 2.990 1.918 -2.222; H 4.339 0.773 -2.040; H 2.570 1.701 0.174; H 3.737 0.407 0.525; H 2.135 -1.930 0.582; H 2.976 -1.377 2.047; H 1.222 -1.716 2.087; H 2.507 0.851 2.921; H 0.755 0.470 2.911; H 1.357 1.893 2.051; O -1.080 -0.304 1.487; C -2.394 -0.594 1.172; C -3.328 -0.207 2.305; C -2.783 0.143 -0.107; N -1.731 -0.031 -1.116; C -1.792 -1.343 -1.753; C -1.756 1.013 -2.134; H -2.529 -1.680 0.995; H -3.245 0.864 2.506; H -3.046 -0.743 3.212; H -4.370 -0.444 2.074; H -2.837 1.210 0.123; H -3.758 -0.175 -0.501; H -0.931 -1.454 -2.411; H -2.717 -1.451 -2.336; H -1.763 -2.127 -0.997; H -0.880 0.901 -2.771; H -2.672 0.954 -2.736; H -1.712 1.990 -1.654"}}, {"species": "Cu(dmap)", "name": "(1-dimethylamino-2-propoxo)copper", "formula": "C5H12CuNO", "spin": "singlet", "spins_tried": ["singlet", "triplet"], "starts_relaxed": {"by the learned potential": 30, "by DFT, until clearly higher": 2}, "in_PBE0-D3(BJ)": {"bonds_to_the_centre": [{"ligand": "dmap", "count": 1, "binds": "by 2 of its 2 possible donor atoms", "distances_Å": {"Cu–O": 1.862, "Cu–N": 2.059}, "sum_of_those_bonds'_orders": 0.68, "ligand's_intrinsic_charge_e": -0.64}], "angles_degrees": {"N–Cu–O": [97]}, "centre's_charge_e": {"intrinsic": 0.64, "Bader": 0.57}, "dipole_moment_D": 5.19, "highest_filled_level_eV": -5.18, "orbital_gap_eV": 3.74, "zero_point_energy_kJ_per_mol": 450.3, "entropy_at_298_K_J_per_mol_K": 407, "strongest_harmonic_infrared_bands_[cm⁻¹,km/mol]": [[1157, 76], [2865, 95], [2991, 67], [2998, 100], [3109, 54]], "atoms_Å": "Cu 0.000 0.000 0.000; O -0.195 -1.095 -1.493; C 0.558 -0.468 -2.467; C -0.013 -0.750 -3.849; C 0.626 1.065 -2.285; N 1.069 1.490 -0.938; C 0.755 2.895 -0.715; C 2.504 1.270 -0.774; H 1.602 -0.842 -2.466; H 0.589 -0.301 -4.645; H -1.034 -0.366 -3.916; H -0.050 -1.828 -4.007; H 1.282 1.518 -3.043; H -0.385 1.458 -2.426; H -0.319 3.052 -0.809; H 1.268 3.540 -1.443; H 1.068 3.189 0.287; H 2.809 1.563 0.230; H 2.736 0.216 -0.919; H 3.075 1.860 -1.504"}}, {"species": "dmap", "name": "1-dimethylamino-2-propoxyl radical", "formula": "C5H12NO", "smiles": "C[C@H]([O])CN(C)C", "spin": "doublet", "⟨S²⟩_in_ωB97M-V": 0.758}], "run_times": ["search over shapes, conformers and spins, with the learned potential OrbMol-v2, 3 runs (19 to 39 atoms): 47 to 366 s each on 4 vCPUs (AMD EPYC).", "PBE0-D3(BJ) relaxations and vibrations, in the DFT code (39 atoms): 515 s on 16 vCPUs (AMD EPYC).", "single points in four functionals, with PBE0's charges and bond orders, in the DFT code (39 atoms): 255 s on 16 vCPUs (AMD EPYC).", "PBE0-D3(BJ) relaxations and vibrations, in the DFT code, 2 runs (19 to 20 atoms): 68 to 185 s each on 8 vCPUs (AMD EPYC).", "single points in four functionals, with PBE0's charges and bond orders, in the DFT code, 2 runs (19 to 20 atoms): 81 to 387 s each on 8 vCPUs (AMD EPYC).", "PBE0-D3(BJ) single points of the two unrelaxed fragments, in the DFT code (20 atoms): 15 s on 16 vCPUs (AMD EPYC)."]}